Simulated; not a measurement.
{"formula": "GaPO4", "space_group": "R-3", "property": "orbital make-up of the electronic states", "method": {"name": "r²SCAN, with Löwdin's projections of the states", "program": "our DFT code", "known_error": "In our tests on 61 crystals, our DFT code and VASP agreed within 0.05 eV on a centre and 1 point on a share nine times in ten, but another choice of orbitals often changes a share by 10 to 60% of itself, and typically moves a centre by 0.1 eV, or by 0.3 for an early metal's d and 0.7 for a metal's p."}, "notes": ["Our DFT code projects the states on free atoms' orbitals, made orthogonal by Löwdin's method, and our own script averages over energy, so counts and shares are approximate.", "A shell's centre is the mean energy of the middle 80% of its filled states, over all its element's atoms, and its marks are the means around their 10% and 90% points. Its count includes its share of the bonds, so a formally empty shell has one too.", "What a shell has below the lowest energy that is counted, as in the 2s bands of N, O and F, is left out, so its count can be short.", "Energies are from the valence-band top, and states are counted down to −12 eV, or −17 for Ga 4s. A shell may have gaps between its marks, so its centre is a mean and needn't be a level. Weight in a distant band can pull a mark far out, and the centre too.", "The shares of the highest filled and the lowest empty state are means over any states that are degenerate with them. Those within 0.3 eV can differ, since a flatter band nearby can outweigh that state.", "The remaining notes are on the crystal's structure and ground state.", "The gap in r²SCAN is typically 20 to 30% too narrow, by our tests."], "caution": "Some of these results are doubtful; see the notes after them.", "values": {"filled_shells": {"Ga 4s": {"electrons_per_atom": 0.5, "centre_eV": -7.39, "lower_mark_eV": -9.1, "upper_mark_eV": -3.8}, "Ga 4p": {"electrons_per_atom": 0.8, "centre_eV": -4.42, "lower_mark_eV": -7.1, "upper_mark_eV": -1.6}, "P 3p": {"electrons_per_atom": 1.0, "centre_eV": -4.75, "lower_mark_eV": -6.6, "upper_mark_eV": -2.2}, "O 2p": {"electrons_per_atom": 5.0, "centre_eV": -2.41, "lower_mark_eV": -6.4, "upper_mark_eV": -0.2}}, "shares_within_0.3_eV_of_the_valence_band_top_percent": {"O 2p": 98, "the rest": 1}, "shares_within_0.3_eV_of_the_conduction_band_bottom_percent": {"Ga 4s": 49, "O 2p": 8, "Ga 4p": 4, "P 3p": 1, "the rest": 38}, "shares_of_the_highest_filled_state_percent": {"O 2p": 99, "the rest": 1}, "shares_of_the_lowest_empty_state_percent": {"Ga 4s": 52, "O 2p": 7, "the rest": 41}}, "structure": {"cell": {"a": 13.738, "c": 15.501}, "sites": [["Ga", "18f", 0.0057, 0.2286, 0.405], ["P", "18f", 0.0044, 0.2286, 0.6032], ["O", "18f", 0.0049, 0.2779, 0.514], ["O", "18f", 0.0156, 0.6307, 0.9975], ["O", "18f", 0.0713, 0.9001, 0.3987], ["O", "18f", 0.0768, 0.5331, 0.296]], "relaxed_in": "r²SCAN", "starting_structure": "a calculated one from the Materials Cloud three-dimensional crystals database, as copied in the data set Massive Atomic Diversity"}, "ground_state": {"method": "r²SCAN", "program": "our DFT code", "energy_above_hull_meV_per_atom": 41, "magnetic_order": "none"}, "notes_on_the_results": {"notes": ["The rest of the states lies in shells that aren't named, such as most elements' outer s, or in no orbital, as between the atoms. At the lowest empty state it is so large that the named shells are a poor description.", "The remaining notes are on the crystal's structure and ground state.", "The crystal lies 41 meV per atom above another structure of this formula, a measured one (COD 1518035) in space group P3_121."]}, "run_times": {"this_property": ["Our DFT code, r²SCAN single point with density of states (36 atoms, 3×3×3 k-mesh, 6×6×6 k-mesh for the density of states): 58 s on 16 vCPUs (AMD EPYC)."]}}